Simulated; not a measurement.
{"formula": "Mg9Fe3Al8Si12O48", "space_group": "P1", "property": "Bader charges", "method": {"name": "r²SCAN+U (U = 2.5 eV on Fe), with Bader's analysis of the density", "program": "our DFT code", "known_error": "In our tests on over 100 crystals, our DFT code's and VASP's mean charges of an element differed by 0.01 e in the median, and by about 0.3 e at most, in perchlorates, where our DFT code's match a calculation with all the electrons."}, "notes": ["Sites are numbered by element in the order of the structure's list, and are given only where an element's atoms differ by 0.05 e or more.", "A Bader charge is not an oxidation state: in a salt it's usually smaller, and in an alloy it also counts how the atoms share the space.", "Our own script averages the atoms' charges, and gives any maximum of the density on a bond between two like atoms of a non-metal or metalloid to those atoms.", "The remaining notes are on the crystal's structure and ground state.", "In our tests on oxides, the gap in r²SCAN with a U missed measured ones by 0.5 eV on average, and was about as often too wide as too narrow.", "r²SCAN+U can choose the wrong magnetic order, or give one to a crystal that really has none.", "With a U, an order of the d orbitals can distort a crystal far more than it really does."], "caution": "The crystal's structure or ground state is in some doubt; see the notes after the results.", "structure": {"cell": {"a": 9.932, "b": 9.934, "c": 9.935, "alpha": 109.48, "beta": 109.35, "gamma": 109.57}, "sites": [["Mg", "1a", 0, 0, 0], ["Mg", "1a", 0.0002, 0.3753, 0.1252], ["Mg", "1a", 0.2491, 0.1229, 0.6211], ["Mg", "1a", 0.3752, 0.3754, 0.2494], ["Mg", "1a", 0.4994, 0.8735, 0.1225], ["Mg", "1a", 0.75, 0.5, 0.2496], ["Mg", "1a", 0.7505, 0.6253, 0.625], ["Mg", "1a", 0.8751, 0.1253, 0.5003], ["Mg", "1a", 0.875, 0.6257, 0.9999], ["Fe", "1a", 0.2492, 0.4979, 0.7485], ["Fe", "1a", 0.3751, 0.8765, 0.7483], ["Fe", "1a", 0.5018, 0.0009, 0.499], ["Al", "1a", 0.1243, 0.2496, 0.3739], ["Al", "1a", 0.1243, 0.7502, 0.3739], ["Al", "1a", 0.1254, 0.7508, 0.8749], ["Al", "1a", 0.1256, 0.2502, 0.8754], ["Al", "1a", 0.625, 0.2506, 0.3749], ["Al", "1a", 0.6253, 0.7502, 0.8755], ["Al", "1a", 0.6256, 0.2508, 0.8756], ["Al", "1a", 0.6259, 0.7502, 0.3752], ["Si", "1a", 0.0005, 0.8761, 0.6255], ["Si", "1a", 0.2479, 0.9998, 0.2487], ["Si", "1a", 0.2499, 0.6251, 0.1247], ["Si", "1a", 0.3753, 0.1262, 0.0019], ["Si", "1a", 0.3751, 0.623, 0.4987], ["Si", "1a", 0.5006, 0.3755, 0.6255], ["Si", "1a", 0.5023, 0.5015, 0.002], ["Si", "1a", 0.7499, 0.1257, 0.1252], ["Si", "1a", 0.7514, 0.0002, 0.7518], ["Si", "1a", 0.8754, 0.3757, 0.7501], ["Si", "1a", 0.875, 0.8756, 0.2501], ["Si", "1a", 0.999, 0.5013, 0.4986], ["O", "1a", 0.0041, 0.5467, 0.356], ["O", "1a", 0.0061, 0.8353, 0.7731], ["O", "1a", 0.0214, 0.0647, 0.3922], ["O", "1a", 0.021, 0.3317, 0.7547], ["O", "1a", 0.0405, 0.3541, 0.4934], ["O", "1a", 0.0431, 0.065, 0.6721], ["O", "1a", 0.1062, 0.852, 0.0605], ["O", "1a", 0.108, 0.6306, 0.1714], ["O", "1a", 0.1406, 0.6501, 0.6864], ["O", "1a", 0.1412, 0.8711, 0.5763], ["O", "1a", 0.2067, 0.1466, 0.2527], ["O", "1a", 0.2081, 0.4365, 0.0784], ["O", "1a", 0.2284, 0.1679, 0.9962], ["O", "1a", 0.2278, 0.435, 0.3563], ["O", "1a", 0.2415, 0.9544, 0.3911], ["O", "1a", 0.2443, 0.6667, 0.9775], ["O", "1a", 0.3105, 0.3304, 0.576], ["O", "1a", 0.3136, 0.3546, 0.8604], ["O", "1a", 0.3272, 0.7641, 0.4927], ["O", "1a", 0.3297, 0.9385, 0.9633], ["O", "1a", 0.4223, 0.1318, 0.8602], ["O", "1a", 0.4217, 0.6623, 0.6866], ["O", "1a", 0.4371, 0.0477, 0.2915], ["O", "1a", 0.4395, 0.7662, 0.2701], ["O", "1a", 0.5055, 0.2338, 0.6728], ["O", "1a", 0.5092, 0.6508, 0.9638], ["O", "1a", 0.5222, 0.2688, 0.19], ["O", "1a", 0.5224, 0.6292, 0.4574], ["O", "1a", 0.5426, 0.3712, 0.479], ["O", "1a", 0.5434, 0.5467, 0.1901], ["O", "1a", 0.6087, 0.9366, 0.9783], ["O", "1a", 0.6105, 0.0479, 0.7585], ["O", "1a", 0.6427, 0.5638, 0.7733], ["O", "1a", 0.6437, 0.4545, 0.996], ["O", "1a", 0.7071, 0.1296, 0.2713], ["O", "1a", 0.71, 0.9535, 0.5632], ["O", "1a", 0.7291, 0.8716, 0.2934], ["O", "1a", 0.7296, 0.2344, 0.5608], ["O", "1a", 0.7453, 0.2682, 0.0792], ["O", "1a", 0.7454, 0.852, 0.7916], ["O", "1a", 0.8105, 0.4544, 0.4572], ["O", "1a", 0.812, 0.7336, 0.4792], ["O", "1a", 0.8291, 0.3709, 0.8924], ["O", "1a", 0.8295, 0.8348, 0.0618], ["O", "1a", 0.9205, 0.7327, 0.254], ["O", "1a", 0.9216, 0.5641, 0.7908], ["O", "1a", 0.9385, 0.1676, 0.1715], ["O", "1a", 0.9398, 0.147, 0.8936]], "relaxed_in": "r²SCAN+U (U = 2.5 eV on Fe)", "starting_structure": "a calculated one from the Materials Project"}, "values": {"mean_charges_e": {"Mg": 1.79, "Fe": 1.52, "Al": 2.61, "Si": 3.31, "O": -1.69}, "charges_of_unlike_sites_e": {"O1": -1.71, "O2": -1.71, "O3": -1.71, "O4": -1.68, "O5": -1.67, "O6": -1.71, "O7": -1.71, "O8": -1.71, "O9": -1.65, "O10": -1.68, "O11": -1.71, "O12": -1.71, "O13": -1.71, "O14": -1.71, "O15": -1.67, "O16": -1.68, "O17": -1.68, "O18": -1.67, "O19": -1.64, "O20": -1.67, "O21": -1.67, "O22": -1.65, "O23": -1.67, "O24": -1.68, "O25": -1.68, "O26": -1.67, "O27": -1.71, "O28": -1.71, "O29": -1.71, "O30": -1.71, "O31": -1.68, "O32": -1.65, "O33": -1.71, "O34": -1.71, "O35": -1.71, "O36": -1.67, "O37": -1.71, "O38": -1.68, "O39": -1.71, "O40": -1.71, "O41": -1.71, "O42": -1.71, "O43": -1.71, "O44": -1.71, "O45": -1.71, "O46": -1.71, "O47": -1.71, "O48": -1.71}, "mean_basin_volumes_Å3": {"Mg": 5.0, "Fe": 9.6, "Al": 3.1, "Si": 2.8, "O": 13.0}}, "ground_state": {"method": "r²SCAN+U", "program": "our DFT code", "energy_above_hull_meV_per_atom": 16, "magnetic_order": "ferrimagnetic", "kind_of_order_is_decided_in_this_method": false}, "notes_on_the_results": {"notes": ["The remaining notes are on the crystal's structure and ground state.", "The crystal's structure is within 0.1 Å of space group C2.", "The crystal's relaxation began in space group C2 with 80 atoms in the primitive cell, and didn't keep that symmetry.", "The magnetic order is undecided, since the lowest states are too close to rank with confidence."]}, "run_times": {"this_property": ["Our DFT code, r²SCAN+U single point with Bader charges (80 atoms, 4×4×4 k-mesh, spin-polarised): 9.5 min on 16 vCPUs (AMD EPYC)."]}}